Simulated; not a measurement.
{"formula": "ZnBeTe2", "space_group": "Pmn2_1", "property": "point defect", "of": {"defect": "Be on Zn's site"}, "method": {"name": "r²SCAN+rVV10 supercell at one k-point, searched from several starting structures in PBEsol, corrected for its size, and set against HSE06's band edges", "program": "VASP 6.6.1, with our DFT code for the band edges and the permittivity, and pydefect 0.10.1 for the correction"}, "notes": ["Charges from +2 to −2 were calculated, in a supercell of 48 atoms whose images lie 9.9 Å apart. There, at one mean-value k-point, away from Γ, VASP relaxed 15 defect structures with PBEsol, and then, with r²SCAN+rVV10, the best at each charge that the defect held. A relaxation stops, often at its first step in the second functional, once it is predicted to gain under 4 meV more in the first or 8 meV in the second, and that gain is counted. One that runs out of steps may have up to 50 meV left. The size correction (after Kumagai and Oba) uses a static permittivity of 9.0 to 9.3 by axis.", "An electron that might trap itself beside it wasn't sought. Only the nearest neighbours are listed, so longer bonds may be left out. HSE06 often makes so wide a gap too narrow, by a few tenths of an eV or, in the widest, by over 2 eV, so levels may lie further from one edge or both than is given, and one just inside the true gap may be missed. The edges' error also passes into the formation energies of charged states, and of those with a shallow or localised carrier.", "The remaining notes are on the crystal's structure and ground state.", "The gap in r²SCAN+rVV10 is typically 20 to 30% too narrow, by our tests.", "With spin–orbit coupling a gap in r²SCAN+rVV10 is usually too narrow, so it needn't be nearer the real one than the gap without."], "values": {"host_band_gap_eV": 2.57, "stable_charges": [0], "transition_levels": [], "formation_energy_with_fermi_level_at_valence_band_top_eV": {"0": -0.03}, "formation_energy_with_fermi_level_in_mid_gap_eV": -0.03, "growth_for_these_energies": {"favours_the_defect": "most", "chemical_potentials_from_elements_at_0_K_eV": {"Be": 0.0, "Zn": -0.15}, "in_equilibrium_with": ["the phases into which the crystal would decompose, in its place", "solid BeTe from the Materials Project", "solid ZnTe from the Materials Project"]}}, "structure": {"cell": {"a": 4.121, "b": 7.19, "c": 6.796}, "sites": [["Zn", "2a", 0, 0.0901, 0], ["Be", "2a", 0, 0.4222, 0.4972], ["Te", "2a", 0, 0.1013, 0.3837], ["Te", "2a", 0, 0.4316, 0.8623]], "relaxed_in": "r²SCAN+rVV10", "starting_structure": "a calculated one from the Alexandria database"}, "ground_state": {"method": "r²SCAN+rVV10", "program": "our DFT code", "energy_above_hull_meV_per_atom": 24, "magnetic_order": "none"}, "notes_on_the_results": {"notes": ["Aligned by the mean electrostatic potential, HSE06's valence-band top lies 0.27 eV below r²SCAN+rVV10's, and its conduction-band bottom 0.21 eV above r²SCAN+rVV10's, whose gap is 2.10 eV with the supercell's settings. These values leave out spin–orbit coupling, which narrows the ground state's gap by 0.25 eV. Unless it is said below, a deep level stays put while those edges move, so its depth changes by that edge's shift.", "The defect is neutral at every Fermi level, with no level in the gap.", "At a charge of 0, it has 4 Te at 2.45 to 2.49 Å, where Zn had 4 Te at 2.60 to 2.63 Å.", "These energies put the crystal 24 meV per atom above its competing phases of other formulas, which is within the functional's error, so it is taken as level with them, which narrows the chemical potentials' range or fixes them.", "When neutral it costs about nothing, so it mixes freely with the host."], "on_the_method": {"known_error": "This sort of defect wasn't checked systematically, but donors' levels deeper than 0.1 eV were 0.4 eV from measured ones on average, and anion vacancies' 0.6 eV; formation energies were 0.5 eV off for Schottky and Frenkel pairs, nearly all in halides, and a like calculation of neutral oxygen vacancies was 0.8 eV off."}}, "run_times": {"this_property": ["Our DFT code, r²SCAN single point, 2 runs (8 atoms): 4 s (54 k-points) and 10 s (180 k-points) on 4 vCPUs (AMD EPYC).", "Our DFT code, r²SCAN single point with band energies, 4 runs (8 atoms, 54 k-points): from 6 s (bands at 7 k-points) to 14 s (bands at 78 k-points) on 4 vCPUs (AMD EPYC), summing to 34 s.", "Our DFT code, HSE06 single point with band energies (8 atoms, 54 k-points, bands at 3 k-points): 48 s on 16 vCPUs (AMD EPYC).", "Our DFT code, r²SCAN single point with band energies (8 atoms, 108 k-points, bands at 4 k-points): 16 s on 4 vCPUs (AMD EPYC).", "Our DFT code, r²SCAN DFPT Γ-point phonons, permittivity and Born charges with their ground state (8 atoms, 72 k-points, further k-points of its own for the field's response): 38 s on 16 vCPUs (AMD EPYC).", "pydefect, finite-size charge corrections, 12 runs: 2 to 3 s each on 4 vCPUs (AMD EPYC), summing to 27 s.", "Its runs, timed or not, include those on the perfect crystal, and any on an element, but not those behind its hull of competing phases."]}}